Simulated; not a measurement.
{"formula": "BaZn2In2", "space_group": "I4/mmm", "property": "orbital make-up of the electronic states", "method": {"name": "r²SCAN, with Löwdin's projections of the states", "program": "our DFT code", "known_error": "In our tests on 61 crystals, our DFT code and VASP agreed within 0.05 eV on a centre and 1 point on a share nine times in ten, but another choice of orbitals often changes a share by 10 to 60% of itself, and typically moves a centre by 0.1 eV, or by 0.3 for an early metal's d and 0.7 for a metal's p."}, "notes": ["Our DFT code projects the states on free atoms' orbitals, made orthogonal by Löwdin's method, and our own script averages over energy, so counts and shares are approximate.", "A shell's centre is the mean energy of the middle 80% of its filled states, over all its element's atoms, and its marks are the means around their 10% and 90% points. Its count includes its share of the bonds, so a formally empty shell has one too.", "In our tests against measurement (in arXiv:1505.05245 and arXiv:2007.11150), r²SCAN put the d states of Zn and Cd 1.6 to 3.2 eV too high.", "Energies are from the Fermi level, and states are counted down to −17 eV. A shell may have gaps between its marks, so its centre is a mean and needn't be a level. Weight in a distant band can pull a mark far out, and the centre too.", "Densities of states are of both spins, and are converged to about 5%, except beside narrow peaks and in dips. Those at the Fermi level are averaged over about 0.1 eV, so beside a steep edge they take in its tail.", "The rest of the states lies in shells that aren't named, such as most elements' outer s, or in no orbital, as between the atoms. Most metals' empty p shells aren't projected on, so their neighbours' counts and shares take in part of that weight.", "The empty d shell of Ba is projected on for the shares, and not for the counts.", "The d shell of Ba is wide enough to take in part of the neighbours' states, so its weight at the Fermi level can be too high.", "These states are calculated without spin–orbit coupling, which would split Ba 5p and In 5p.", "The remaining notes are on the crystal's structure and ground state.", "Another structure of this formula, one from OQMD in space group I4/mmm too but with its atoms arranged differently, lies 32 meV per atom below the crystal."], "values": {"filled_shells": {"Ba 5p": {"electrons_per_atom": 6.0, "centre_eV": -13.65, "lower_mark_eV": -13.8, "upper_mark_eV": -13.3}, "Zn 3d": {"electrons_per_atom": 10.0, "centre_eV": -7.33, "lower_mark_eV": -7.6, "upper_mark_eV": -7.2}, "In 5s": {"electrons_per_atom": 1.5, "centre_eV": -5.48, "lower_mark_eV": -7.9, "upper_mark_eV": -1.8}, "In 5p": {"electrons_per_atom": 3.1, "centre_eV": -2.11, "lower_mark_eV": -6.3, "upper_mark_eV": -0.4}}, "states_at_the_fermi_level_per_eV_per_atom": 0.4, "mean_states_per_eV_per_atom_in_ranges_from_the_fermi_level": {"−1.5 to 0 eV": 0.52, "−0.3 to 0 eV": 0.44, "0 to 0.3 eV": 0.4, "0 to 1.5 eV": 0.29}, "shares_at_the_fermi_level_percent": {"In 5p": 52, "Ba 5d": 28, "In 5s": 4, "Zn 3d": 1, "the rest": 15}, "states_at_the_fermi_level_per_eV_per_atom_of_its_element": {"Ba 5d": 0.57, "Zn 3d": 0.009, "In 5s": 0.044, "In 5p": 0.52}}, "structure": {"cell": {"a": 4.743, "c": 11.498}, "sites": [["Ba", "2a", 0, 0, 0], ["Zn", "4d", 0, 0.5, 0.25], ["In", "4e", 0, 0, 0.3718]], "relaxed_in": "r²SCAN", "starting_structure": "a calculated one from the Open Quantum Materials Database"}, "ground_state": {"method": "r²SCAN", "program": "our DFT code", "energy_above_hull_meV_per_atom": 68, "magnetic_order": "none"}, "notes_on_the_results": {"notes": ["Within 1.5 eV of the Fermi level the density of states, per eV and atom and averaged over about 0.1 eV, is highest (0.77) at −0.85 eV. It stays above half of that from −1.18 to +0.23 eV. Within 1.5 eV of the Fermi level it is lowest (0.20) at +1.40 eV."]}, "run_times": {"this_property": ["Our DFT code, r²SCAN single point with density of states, 2 runs (5 atoms, 8×8×8 k-mesh, 15×15×15 k-mesh for the density of states): 45 to 52 s each on 4 vCPUs (Intel Xeon).", "Of these, the runs added for the analysis of the shells (methods run: r²SCAN) used 3.5 vCPU-minutes.", "Of these, the runs added for the analysis of the Fermi level (methods run: r²SCAN) used 3.0 vCPU-minutes.", "A calculation may also rest on runs that weren't added for it."]}}